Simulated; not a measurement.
{"formula": "Cu2NiAl", "space_group": "Pmmn", "property": "Bader charges", "method": {"name": "r²SCAN, with Bader's analysis of the density", "program": "our DFT code", "known_error": "In our tests on over 100 crystals, our DFT code's and VASP's mean charges of an element differed by 0.01 e in the median, and by about 0.3 e at most, in perchlorates, where our DFT code's match a calculation with all the electrons."}, "notes": ["A Bader charge is not an oxidation state: in a salt it's usually smaller, and in an alloy it also counts how the atoms share the space.", "Our own script averages the atoms' charges, and gives any maximum of the density on a bond between two like atoms of a non-metal or metalloid to those atoms.", "Electrons between the atoms, as in an electride, count as an atom's unless the density has a maximum there."], "caution": "The crystal's structure or ground state is in some doubt; see the notes after the results.", "structure": {"origin_choice": 2, "cell": {"a": 4.118, "b": 5.014, "c": 4.506}, "sites": [["Cu", "4e", 0.25, 0.0004, 0.1569], ["Ni", "2a", 0.25, 0.25, 0.6578], ["Al", "2b", 0.25, 0.75, 0.6531]], "relaxed_in": "r²SCAN", "starting_structure": "a calculated one from the Open Quantum Materials Database"}, "values": {"mean_charges_e": {"Cu": -0.49, "Ni": -0.85, "Al": 1.82}, "mean_basin_volumes_Å3": {"Cu": 13.1, "Ni": 14.2, "Al": 6.2}}, "ground_state": {"method": "r²SCAN", "program": "our DFT code", "energy_above_hull_meV_per_atom": 60, "magnetic_order": "none"}, "notes_on_the_results": {"notes": ["The remaining notes are on the crystal's structure and ground state.", "Another structure of this formula, one from Alexandria in space group P4/mmm, lies 7 meV per atom below the crystal."]}, "run_times": {"this_property": ["Our DFT code, r²SCAN single point with Bader charges (8 atoms, 896 k-points): 54 s on 4 vCPUs (Intel Xeon)."]}}